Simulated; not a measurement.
{"formula": "PaCoAu", "space_group": "Cmcm", "property": "optical response and colour of a metal", "method": {"name": "r²SCAN", "program": "dft", "known_error": "In our tests on 21 metals, its reflectance near 633 nm missed the measured one by 4 percentage points in the median, but by 19 to 28 in copper, TiN and AuAl₂, and in an earlier test by 38 in VN."}, "notes": ["The spectrum is that of independent particles, without local fields or spin–orbit coupling. The free electrons' damping isn't calculated, but taken as 0.1 eV. The transitions between bands are smeared by 0.1 eV, and their lifetimes, which would smooth peaks and dips, are left out.", "A reflectance is a flat surface's at normal incidence, and the colour is that of its mirror reflection in daylight. They and ε are means over polarisations. The film is free-standing and has that mean ε, and the sunlight is AM1.5G. The sphere is far smaller than the wavelength, and a value for a range is a mean over photon energy.", "r²SCAN puts the filled d bands of Au too high, so any transitions from them begin too low, in a true metal by some tenths of an eV. Correlation, which makes the electrons of a narrow f band heavier, is left out, so the real plasma energies are probably lower. r²SCAN misplaces the f levels of Pa, so the transitions from or to them are unreliable.", "The lowest plasmon is taken as the first energy at which ε₁ rises through zero with an ε₂ under 2, or under 5 if that zero is sharp. The strongest peak of energy loss can lie far higher. Over 8 eV ε₁ often grazes zero, so the plasmon can be many eV wide, and another zero could have counted. Its energy hasn't been tested against measurement.", "The remaining notes are on the crystal's structure and ground state.", "Few compounds of Pa have been made, so a missing competing phase is likelier than usual.", "r²SCAN puts the magnetic metals Cr, Fe and Co too low in energy beside many of their compounds, so one that has been made can seem unstable, most of all where that element is among its competing phases.", "DFT can miss strong correlation in the 5f bands of protactinium, so the real states at the Fermi level may be quite different."], "values": {"unscreened_plasma_energy_of_free_electrons_eV": 4.05, "least_unscreened_plasma_energy_over_polarisations_eV": 1.91, "polarisation_of_plasmon_and_onset": "along c", "lowest_plasmon_eV": 13.13, "interband_onset_eV": null, "reflectance_percent": {"450 nm": 54, "550 nm": 54, "633 nm": 52, "650 nm": 53}, "permittivity_at_633_nm": {"ε1": 7.5, "ε2": 23}, "interband_ε2": {"0.5 eV": 46, "0.75 eV": 37, "1 eV": 40, "1.25 eV": 26, "1.5 eV": 24, "2 eV": 23, "3 eV": 21, "5 eV": 11}, "colour_CIELAB": {"L*": 78, "a*": -1, "b*": -1, "C*": 1}, "sunlight_absorbed_by_an_opaque_piece_percent": 43, "daylight_through_a_10_nm_film_percent": 18, "width_of_hyperbolic_range_eV": 0.0, "absorption_of_a_small_sphere_in_water_um2_per_um3": {"400 to 700 nm": 10, "700 to 1350 nm": 4.5}, "mean_interband_ε2_from_800_to_2500_nm": 34}, "structure": {"cell": {"a": 3.515, "b": 16.831, "c": 3.683}, "sites": [["Pa", "4c", 0, 0.0952, 0.25], ["Co", "4c", 0, 0.4456, 0.25], ["Au", "4c", 0, 0.2895, 0.25]], "relaxed_in": "r²SCAN", "starting_structure": "a calculated one from the Alexandria database"}, "ground_state": {"method": "r²SCAN", "program": "dft", "energy_above_hull_meV_per_atom": 32, "magnetic_order": "none"}, "notes_on_the_results": {"notes": ["The free electrons' plasma energy is 4.05 eV (4.5 along a, 1.9 along b and 5.0 along c). The plasmon is given for light polarised along c, where the crystal conducts best. That polarisation's ε₁ first rises through zero at 1.40 eV, but with an ε₂ of 24 that is too damped to count as a plasmon. The lowest zero that is sharp, or has little loss, is the plasmon at 13.13 eV.", "For light polarised along c, the ε₂ of the transitions between bands is already over 1 at 0.3 eV, the lowest energy that is looked at, so no onset is given. A clear window, in which it stays under 1 just above the plasmon, is looked for only where the plasmon lies under 5 eV.", "At 633 nm, depending on the polarisation, it reflects 55% along a, 51% along b and 50% along c, a contrast of 5 points.", "The absorption of a small sphere of it in water has no strong, clear peak between 0.5 and 5 eV, but rises to 48 μm² per μm³ by 5 eV. The sphere's plasmon needs ε₁ near −3.5 and a small ε₂.", "From 0.3 eV, the lowest energy that is looked at, to 1.39 eV, ε₁ is negative for one polarisation and positive for another, and that is the widest of several such stretches. But to count as hyperbolic it has to be larger in size than ε₂ in both, and no such range is 0.05 eV wide. Within that stretch it comes nearest at 0.62 eV, where ε is −24 + 55i along a, 19 + 32i along b and −31 + 50i along c."]}, "run_times": {"this_property": ["r²SCAN single point with independent-particle optics (6 atoms, 560 k-points, 280-point k-mesh for the optics, 118 bands, k·p interpolation between the k-points): 42 s on 4 vCPUs (AMD EPYC)."]}}